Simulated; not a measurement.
{"formula": "MgRuRhSi", "space_group": "F-43m", "property": "plasma frequency and Fermi velocity", "method": {"name": "r²SCAN", "program": "The DFT code and BoltzTraP2 26.3.1", "known_error": "In our tests on 28 metals, its plasma frequencies missed the measured ones by 13% in the median and were mostly too high, most of all in the magnets Fe and FeSn, at 1.7 and 2.6 times the measured."}, "notes": ["BoltzTraP2 interpolated the bands from 145 irreducible k-points. The sums over the Fermi surface are at 300 K, without spin–orbit coupling. The plasma frequency is Drude's, unscreened. All electrons are taken to have one mean free path λ, which isn't calculated. Correlations that make electrons heavier are left out."], "values": {"plasma_frequency_eV": 6.33, "rms_fermi_velocity_1e5_m_per_s": 8.85, "resistivity_times_mean_free_path_1e-16_ohm_m2": 10.9}, "structure": {"cell": {"a": 5.941}, "sites": [["Mg", "4a", 0, 0, 0], ["Ru", "4c", 0.25, 0.25, 0.25], ["Rh", "4d", 0.75, 0.75, 0.75], ["Si", "4b", 0.5, 0.5, 0.5]], "relaxed_in": "r²SCAN", "starting_structure": "a calculated one from the Open Quantum Materials Database"}, "ground_state": {"method": "r²SCAN", "program": "dft", "energy_above_hull_meV_per_atom": 16, "magnetic_order": "none"}, "notes_on_the_results": {"notes": ["On their own k-mesh, these sums have 0.26 states per eV and atom at the Fermi level."]}, "run_times": {"this_property": ["r²SCAN single point with band energies, 3 runs (4 atoms, 1,024 k-points): from 7 s (bands at 56 k-points) to 14 s (bands at 320 k-points) on 4 vCPUs (AMD EPYC), summing to 29 s.", "BoltzTraP2, band interpolation and Boltzmann transport, 2 runs (4 atoms): 7 s (3 bands, 56 irreducible k-points) and 8 s (4 bands, 145 irreducible k-points) on 4 vCPUs (AMD EPYC).", "Together these used 2.9 vCPU-minutes."]}}